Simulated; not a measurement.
{"formula": "Y3BO6", "space_group": "Cmc2_1", "property": "large polarons", "method": {"name": "r²SCAN, by Fröhlich's model and Feynman's solution of it, from the band masses, the Born charges and the vibrations at Γ", "program": "dft", "known_error": "In our tests on six simple semiconductors and halides, the electrons' coupling lay within 20% of the value that follows from measurements in five (listed by Devreese, arXiv:cond-mat/0004497) and was half of it in CuCl (whose measured phonon we took from memory), and holes, edges of d or f bands and compounds of Pb, Bi or Po weren't tested."}, "notes": ["Masses are in electron masses, at the polar phonons' energy from each band edge, and α is the Fröhlich coupling. The model leaves out short-range forces, which can trap a carrier whatever its α.", "Here k is in the reciprocal vectors of the cell that is given.", "The remaining notes are on the crystal's structure and ground state.", "The gap in r²SCAN is typically 20 to 30% too narrow, by our tests."], "caution": "Some of these results are doubtful; see the notes after them.", "structure": {"cell": {"a": 8.702, "b": 10.907, "c": 5.128}, "sites": [["Y", "4a", 0, 0.1056, 0], ["Y", "8b", 0.1909, 0.3914, 0.0447], ["B", "4a", 0, 0.3064, 0.5963], ["O", "4a", 0, 0.2946, 0.3039], ["O", "4a", 0, 0.4368, 0.6981], ["O", "8b", 0.1381, 0.2452, 0.7203], ["O", "8b", 0.1604, 0.0138, 0.2759]], "relaxed_in": "r²SCAN", "starting_structure": "a calculated one from the Alexandria database"}, "values": {"electron_frohlich_coupling": null, "electron_polaron_binding_meV": null, "electron_polaron_mass_m_e": null, "hole_frohlich_coupling": 4.18, "hole_polaron_binding_meV": 318, "hole_polaron_mass_m_e": null, "mean_longitudinal_polar_phonon_meV": 72}, "ground_state": {"method": "r²SCAN", "program": "dft", "energy_above_hull_meV_per_atom": 76, "magnetic_order": "none"}, "notes_on_the_results": {"notes": ["ε∞ is 3.76 and ε₀ is 14.4, and 1/ε∞ − 1/ε₀, as a mean over directions, is 0.196. The longitudinal polar modes that screen most lie between 41 and 113 meV.", "Electrons, at a point near k = (0, 0.95, 0.22): the conductivity mass is 2.2, and α uses ⟨√m⟩² = 2.9. Summed over the polar modes, α is 4.68, and with a mean phonon of 72 meV the length √(ħ/2mω) is 4.3 Å. The polaron is bound by 360 meV, and its mass is 16. With the band's anisotropy, the coupling is taken to add to the polaron's mass as α = 6.11 would in a round band. By direction and band, the masses run from about 1.2 to 17 or more, so one mass stands for them only roughly. The polaron's mass is unsure, since at so strong a coupling it rises steeply with any error in α, and the carrier may trap itself. None of these numbers for the electrons counts as a value, since in r²SCAN another valley at a point near k = (0, 0.01, 0.38), or a flat stretch of the band, lies within 0.05 eV of their edge, and the model leaves that out.", "Holes, at the zone-boundary point k = (0, 1, 0): the conductivity mass is 1.6, and α uses ⟨√m⟩² = 2.3. Summed over the polar modes, α is 4.18, and with a mean phonon of 72 meV the length √(ħ/2mω) is 4.8 Å. The polaron is bound by 318 meV, and its mass is 13. With the band's anisotropy, the coupling is taken to add to the polaron's mass as α = 6.20 would in a round band. By direction and band, the masses run from about 0.62 to 8.7 or more, so one mass stands for them only roughly. The polaron's mass counts as no value, since at so strong a coupling it rises steeply with any error in α, and the carrier may trap itself."]}, "run_times": {"this_property": ["r²SCAN DFPT Γ-point phonons, permittivity and Born charges with their ground state (20 atoms, 48 k-points, further k-points of its own for the field's response): 63 s on 16 vCPUs (Intel Xeon).", "r²SCAN single point with band energies, 2 runs (20 atoms, 48 k-points): 11 s (bands at 56 k-points) and 27 s (bands at 204 k-points) on 16 vCPUs (Intel Xeon).", "r²SCAN single point with band energies, 3 runs (20 atoms, 48 k-points): from 11 s (bands at 1 k-point) to 21 s (bands at 15 k-points) on 4 vCPUs (Intel Xeon), summing to 48 s.", "Together these used 30 vCPU-minutes."]}}